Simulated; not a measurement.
{"formula": "BaSrCa2Rh", "space_group": "P4/mmm", "property": "orbital make-up of the electronic states", "method": {"name": "r²SCAN, with Löwdin's projections of the states", "program": "our DFT code", "known_error": "In our tests on 61 crystals, our DFT code and VASP agreed within 0.05 eV on a centre and 1 point on a share nine times in ten, but another choice of orbitals often changes a share by 10 to 60% of itself, and typically moves a centre by 0.1 eV, or by 0.3 for an early metal's d and 0.7 for a metal's p."}, "notes": ["Our DFT code projects the states on free atoms' orbitals, made orthogonal by Löwdin's method, and our own script averages over energy, so counts and shares are approximate.", "A shell's centre is the mean energy of the middle 80% of its filled states, over all its element's atoms, and its marks are the means around their 10% and 90% points. Its count includes its share of the bonds, so a formally empty shell has one too.", "Energies are from the Fermi level, and states are counted down to −12 eV, or −17 for Ba 5p. A shell may have gaps between its marks, so its centre is a mean and needn't be a level. Weight in a distant band can pull a mark far out, and the centre too.", "Densities of states are of both spins, and are converged to about 5%, except beside narrow peaks and in dips. Those at the Fermi level are averaged over about 0.1 eV, so beside a steep edge they take in its tail.", "The rest of the states lies in shells that aren't named, such as most elements' outer s, or in no orbital, as between the atoms. Most metals' empty p shells aren't projected on, so their neighbours' counts and shares take in part of that weight.", "The empty d shells of Ba, Sr and Ca are projected on for the shares, and not for the counts.", "The d shells of Ba, Sr and Ca are wide enough to take in part of the neighbours' states, so their weight at the Fermi level can be too high.", "These states are calculated without spin–orbit coupling, which would split Ba 5p."], "caution": "The crystal's structure or ground state is in some doubt; see the notes after the results.", "structure": {"cell": {"a": 5.757, "c": 6.009}, "sites": [["Ba", "1a", 0, 0, 0], ["Sr", "1c", 0.5, 0.5, 0], ["Ca", "2e", 0, 0.5, 0.5], ["Rh", "1b", 0, 0, 0.5]], "relaxed_in": "r²SCAN", "starting_structure": "a calculated one from the Alexandria database"}, "values": {"filled_shells": {"Ba 5p": {"electrons_per_atom": 6.0, "centre_eV": -13.67, "lower_mark_eV": -13.7, "upper_mark_eV": -13.6}, "Rh 4d": {"electrons_per_atom": 9.1, "centre_eV": -1.74, "lower_mark_eV": -2.0, "upper_mark_eV": -1.2}}, "states_at_the_fermi_level_per_eV_per_atom": 0.66, "mean_states_per_eV_per_atom_in_ranges_from_the_fermi_level": {"−1.5 to 0 eV": 0.8, "−0.3 to 0 eV": 0.76, "0 to 0.3 eV": 0.71, "0 to 1.5 eV": 1.03}, "shares_at_the_fermi_level_percent": {"Ba 5d": 22, "Sr 4d": 22, "Ca 3d": 19, "Rh 4d": 6, "the rest": 30}, "states_at_the_fermi_level_per_eV_per_atom_of_its_element": {"Ba 5d": 0.74, "Sr 4d": 0.72, "Ca 3d": 0.32, "Rh 4d": 0.21}}, "ground_state": {"method": "r²SCAN", "program": "our DFT code", "energy_above_hull_meV_per_atom": 78, "magnetic_order": "ferromagnetic", "kind_of_order_is_decided_in_this_method": false}, "notes_on_the_results": {"notes": ["Within 1.5 eV of the Fermi level the density of states, per eV and atom and averaged over about 0.1 eV, is highest (1.78) at +1.30 eV. Within 1.5 eV of the Fermi level it is lowest (0.43) at −0.80 eV.", "The remaining notes are on the crystal's structure and ground state.", "The magnetic order is undecided, since no order with opposed spins was tried. DFT often gives a metal weak moments that the real one lacks, so this one's may not be real."]}, "run_times": {"this_property": ["Our DFT code, r²SCAN single point with density of states, 4 runs (5 atoms, 1,584-point k-mesh for the density of states, spin-polarised): from 66 s (900 k-points) to 3.4 min (6×6×6 k-mesh) on 16 vCPUs (Intel Xeon), summing to 7.6 min.", "Of these, the runs added for the analysis of the shells (methods run: r²SCAN) used 49 vCPU-minutes.", "Of these, the runs added for the analysis of the Fermi level (methods run: r²SCAN) used 72 vCPU-minutes.", "A calculation may also rest on runs that weren't added for it."]}}